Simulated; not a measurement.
{"title": "AsH₃(g) → AsH₂* + H*, at the two atoms of one dimer (bare As and bare As) on GaAs(001)-β2(2×4)", "sort": "dissociative adsorption", "process": "epitaxy on GaAs from the vapour, or its doping, pretreatment or contamination", "equation": "AsH₃(g) → AsH₂* + H*", "surface": "GaAs(001)-β2(2×4): two As dimers on top and one in a trench. It is clean. The site is the two atoms of one dimer (As and As), which are bare. That dimer is a top one. In the equation, * marks a group on the surface.", "molecules": ["arsine"], "series": [{"series": "dissociative adsorption, as the face changes (reaction: AsH₃(g) → AsH₂* + H*; crystal: GaAs; cover of the other sites: none)", "what_changes": "the face", "here": "(001)-β2(2×4), at the two atoms of one dimer (bare As and bare As)"}, {"series": "dissociative adsorption, as the reaction changes (crystal: GaAs; face: (001)-β2(2×4); cover of the other sites: none; at the two atoms of one dimer (bare As and bare As))", "what_changes": "the reaction", "here": "AsH₃(g) → AsH₂* + H*"}, {"series": "dissociative adsorption, as the crystal changes (reaction: AsH₃(g) → AsH₂* + H*; face: (001)-β2(2×4); cover of the other sites: none; at the two atoms of one dimer (bare As and bare As))", "what_changes": "the crystal", "here": "GaAs"}, {"series": "dissociative adsorption, as the site changes (reaction: AsH₃(g) → AsH₂* + H*; crystal: GaAs; face: (001)-β2(2×4); cover of the other sites: none)", "what_changes": "the site", "here": "at the two atoms of one dimer (bare As and bare As)"}], "method": {"slab": "The slab has 7 atomic layers, and was built at the bulk's r²SCAN+rVV10 lattice constants. Its lowest two layers are held, as is the underside's ending of H on three dangling bonds in four. The top's reconstruction and cover were chosen, and weren't tested against others. For this record DFT relaxed all but the 56 held atoms of the slab's 124 (Ga₄₄As₅₆H₂₄), in a periodic cell of 15.97 by 15.97 Å at 90° (2.55 nm²) that is 27.5 Å high.", "dft": "Plane-wave PAW DFT in our DFT code, with a cutoff of 510 eV (around which the plane waves fade out), the single k-point (0.25, 0.25), Gaussian smearing of 0.02 eV and a dipole correction. Each gas is one molecule in a box, at the same cutoff. Structures were converged on r²SCAN+rVV10's own forces, to 0.03 eV/Å unless a doubt says otherwise, by our optimiser, in which a learned potential only chooses the next point. Each energy is then a single point with a search for lower electronic states, magnetic ones included. The values in HSE06-D3(BJ), rev-vdW-DF2 and RPBE are such single points on r²SCAN+rVV10's structures, and not those methods' own minima or saddles. RPBE has no dispersion term, so can put a state that dispersion binds, as it does a large adsorbed molecule, far too high.", "search": "Paths were searched with the potential PET-MAD (PET-MAD-S 1.6, learned from r²SCAN without spin), with D3(BJ) added. From 2 choices of reacting atoms it relaxed 112 poses with the bonds half made, tried to climb from 19 of them to saddles, and drove the bonds from 10 other starts, and found 22 paths, repeats included. 3 of the lowest paths were then tried in DFT. The record gives one that runs downhill from the gas if there is one, and otherwise the lowest, preferring those without side reactions. Each saddle has a negative curvature in DFT, and was followed down on both sides. A lower path, or another reaction altogether, may exist. Any barrier between the gas and the path's start wasn't searched for in DFT.", "zero_point_terms": "They are harmonic, from the vibrations of 10 atoms at and around the reacting bonds, with all the others held. Each is for r²SCAN+rVV10's own states, and needn't suit a method whose value is between others.", "warnings": "The optimiser's points go through the program's interface for dynamics, which can warn of a trajectory's energy whenever the search jumps to an unrelated structure. A real change of electronic state at a given structure shows against its single point, and is then listed as a doubt."}, "known_errors": ["This sort of step missed our check against measurements. Against 3 measured activation energies of hydrides' and HCl's sticking on Si(001) and Ge(001), with zero-point terms added and the lowest of our mechanisms for each, r²SCAN+rVV10 was off by 0.33 eV on average (98% of their mean size), and too low in each. On the same structures the error was 0.26 eV (77%) in HSE06-D3(BJ), 0.21 eV (62%) in rev-vdW-DF2, 0.19 eV (57%) in RPBE. An apparent activation energy of sticking is only a rough measure of the saddle's energy from the gas.", "In 94 random steps of this kind, a second search with two to four times the tries found a path more than 0.1 eV lower, or one with no barrier, in 6, where barriers averaged 1.0 eV. Six slower ones hadn't ended, and neither search can find a mechanism that wasn't among its routes.", "On our structures, mostly of non-metals, VASP's single points repeated 133 of r²SCAN+rVV10's barriers to 0.008 eV on average (1% of their mean size), and 159 reaction energies to 0.012 eV (1%). A finer k-mesh moved such values by under 0.01 eV on average (under 1%), and by 0.17 eV at most.", "Energies are electronic ones, extrapolated to no smearing, with no zero-point, thermal or entropy terms and no spin–orbit coupling. They hold for this slab and coverage, and the slab's size wasn't varied for this case."], "doubts": ["Some of these results are doubtful; see the notes after them."], "reacting_bonds": {"site_and_mechanism": "AsH₂ goes to a surface As atom and H to the other", "bonds_to_form": ["As125–As6", "H126–As4"], "bonds_to_break": ["As125–H126"], "bonds_free_to_break_or_stay": ["As4–As6"]}, "outcome": "One saddle was found on the path.", "values": [{"quantity": "barrier"}, {"quantity": "saddle's energy from the gas"}, {"quantity": "reverse barrier"}, {"quantity": "adsorption energy", "definition": "The energy of the adsorbed complex less that of the reactants apart. It's negative where the gas binds, before it reacts. Only places near the reacting sites were searched.", "eV": {"r²SCAN+rVV10": -0.68, "HSE06-D3(BJ)": -0.87, "rev-vdW-DF2": -0.52, "RPBE": -0.05}, "agreement": "The slab's 3 methods with dispersion agree on the sign, and span 0.35 eV, or 51% of r²SCAN+rVV10's value. RPBE, without dispersion, has the same sign as r²SCAN+rVV10.", "zero_point_term_to_add_eV": {"r²SCAN+rVV10": 0.06}}, {"quantity": "reaction energy", "definition": "The energy of the path's end less that of the reactants apart. It's negative where the step releases energy. The product is the minimum in which this path ends, and may not be the lowest.", "eV": {"r²SCAN+rVV10": 1.28, "HSE06-D3(BJ)": 1.16, "rev-vdW-DF2": 1.08, "RPBE": 1.5}, "agreement": "The slab's 3 methods with dispersion agree on the sign, and span 0.20 eV, or 16% of r²SCAN+rVV10's value. RPBE, without dispersion, has the same sign as r²SCAN+rVV10.", "zero_point_term_to_add_eV": {"r²SCAN+rVV10": 0.02}}, {"quantity": "reaction energy to the lowest product found", "definition": "The same equation's energy, to the lowest product of a separate search over sites and conformers, which a learned potential proposed and DFT relaxed. No path to that product was calculated. This case's series take this value. Its route or site, before it relaxed: AsH₂ goes to a surface As atom and H to the other. In it As4 is bonded to H126, Ga14 and Ga13; As6 is bonded to Ga17, As125 and Ga16; As125 is bonded to H128, H127 and As6; H126 is bonded to As4.", "eV": {"r²SCAN+rVV10": -0.55, "HSE06-D3(BJ)": -0.76, "rev-vdW-DF2": -0.4, "RPBE": 0.18}, "agreement": "The slab's 3 methods with dispersion agree on the sign, and span 0.36 eV, or 65% of r²SCAN+rVV10's value. RPBE, without dispersion, has the opposite sign to r²SCAN+rVV10."}], "states": {"about": "All of these are r²SCAN+rVV10's, unless a key names another method. An atom's number is its place in the cell, and a bonded neighbour is any atom within about 1.3 times the sum of the covalent radii, which at a saddle can be a mere contact. Energies count from the surface before the step, with any arriving gas far away. An imaginary wavenumber is from DFT's curvature along a direction that the optimiser's model gave, so its size is a lower limit. Stiff vibrations are the harmonic ones above 1300 cm⁻¹, of the atoms around the reacting bonds alone. Bader's charges are left out where their basins were doubtful, and on a slab with covalent bonds between like atoms, where their signs can mislead. Löwdin's are on another scale, and are too positive by the electrons that their orbitals miss, as their mean shows. A slab's gap and edges are those of the whole thin slab at its k-points, surface states and underside included, so they aren't the material's own. Those points omit Γ, so they can overstate even the slab's gap, and serve only to compare states. Where a molecule has no bound empty level, its LUMO is a state of its box. The dipole is the whole cell's, and is positive where its positive end is on top.", "in_order": [{"state": "the surface before the step", "is": "a minimum", "lengths_Å": {"As4–As6": 2.51}, "bonded_neighbours_Å": {"As4": "Ga14 2.39, Ga13 2.52, As6 2.51", "As6": "Ga17 2.39, Ga16 2.52, As4 2.51"}, "loewdin_charges_e": {"As4": -0.03, "As6": -0.03, "mean of all atoms": 0.03}, "gap_eV": {"r²SCAN+rVV10": 1.57, "HSE06-D3(BJ)": 2.01}, "band_edges_from_the_vacuum_eV": {"r²SCAN+rVV10": {"highest_filled": -5.35, "lowest_empty": -3.77}, "HSE06-D3(BJ)": {"highest_filled": -5.56, "lowest_empty": -3.55}}, "dipole_e_Å": -0.84}, {"state": "the arriving gas", "is": "a molecule of AsH₃", "lengths_Å": {"As125–H126": 1.52}, "stiff_vibrations_per_cm": [2189, 2204, 2204], "bonded_neighbours_Å": {"As125": "H128 1.52, H127 1.52, H126 1.52", "H126": "As125 1.52"}, "loewdin_charges_e": {"As125": 0.09, "H126": 0.03, "mean of all atoms": 0.04}, "homo_lumo_gap_eV": {"r²SCAN+rVV10": 6.79, "HSE06-D3(BJ)": 6.85}}, {"state": "the adsorbed complex", "is": "a minimum off the path, the lowest that was found with the gas whole, which may lie at another site", "energy_eV": -0.68, "lengths_Å": {"As125–H126": 1.5, "As125–Ga14": 2.63, "As125–As27": 3.81}, "stiff_vibrations_per_cm": [2225, 2255, 2261], "bonded_neighbours_Å": {"Ga14": "As4 2.43, As31 2.43, As27 2.49, As125 2.63", "As27": "Ga11 2.45, Ga43 2.47, Ga14 2.49, Ga44 2.58", "As125": "H127 1.50, H128 1.50, H126 1.50, Ga14 2.63", "H126": "As125 1.50"}, "loewdin_charges_e": {"Ga14": 0.09, "As27": -0.06, "As125": 0.34, "H126": 0.06, "mean of all atoms": 0.03}, "gap_eV": {"r²SCAN+rVV10": 1.6, "HSE06-D3(BJ)": 2.03}, "dipole_e_Å": -0.6, "other_bonds_since_the_reactants": "Ga14–As125 formed"}, {"state": "the path's start", "is": "a minimum", "energy_eV": -0.14, "lengths_Å": {"As125–As6": 4.39, "H126–As4": 2.93, "As125–H126": 1.52, "As4–As6": 2.51}}, {"state": "the saddle", "is": "a saddle", "energy_eV": 1.66, "lengths_Å": {"As125–As6": 3.08, "H126–As4": 1.53, "As125–H126": 2.55, "As4–As6": 2.48}, "angles_deg": {"H126–As125–As6": 64, "As4–As6–As125": 76, "As125–H126–As4": 114, "As6–As4–H126": 94}, "imaginary_wavenumber_per_cm": 455, "stiff_vibrations_per_cm": [2022, 2127, 2150], "bonded_neighbours_Å": {"As4": "H126 1.53, Ga14 2.46, Ga13 2.51, As6 2.48", "As6": "Ga17 2.47, Ga16 2.52, As4 2.48", "As125": "H128 1.52, H127 1.53", "H126": "As4 1.53"}, "loewdin_charges_e": {"As4": 0.17, "As6": 0.05, "As125": -0.17, "H126": 0.08, "mean of all atoms": 0.03}, "gap_eV": {"r²SCAN+rVV10": 0.74, "HSE06-D3(BJ)": 0.99}, "dipole_e_Å": -1.04}, {"state": "the path's end", "is": "a minimum", "energy_eV": 1.28, "lengths_Å": {"As125–As6": 2.56, "H126–As4": 1.51, "As125–H126": 3.52, "As4–As6": 2.46}, "stiff_vibrations_per_cm": [2152, 2170, 2202], "bonded_neighbours_Å": {"As4": "H126 1.51, Ga14 2.45, Ga13 2.50, As6 2.46", "As6": "As4 2.46, As125 2.56, Ga16 2.58, Ga17 2.81", "As125": "H127 1.52, H128 1.52, As6 2.56", "H126": "As4 1.51"}, "loewdin_charges_e": {"As4": 0.17, "As6": 0.05, "As125": 0.03, "H126": 0.06, "mean of all atoms": 0.03}, "gap_eV": {"r²SCAN+rVV10": 1.07, "HSE06-D3(BJ)": 1.4}, "dipole_e_Å": -0.61}]}, "structures": {"about": "Positions in Å of the reacting groups and the atoms that hold them, with the vacuum along +z. The slab is periodic in its plane, so two bonded atoms may be printed a cell apart. The minima and saddles are r²SCAN+rVV10's.", "the path's start": "As4 8.04 6.72 15.61; As6 8.02 9.23 15.62; Ga13 6.08 6.19 14.11; Ga14 9.47 6.13 13.79; Ga16 6.08 9.78 14.11; Ga17 9.46 9.83 13.82; As125 5.63 8.02 19.10; H126 6.37 7.55 17.86; H127 5.44 6.60 19.58; H128 6.93 8.16 19.87", "the saddle": "As4 7.91 6.86 15.38; As6 7.85 9.30 15.79; Ga13 5.87 6.18 14.07; Ga14 9.54 6.05 13.72; Ga16 5.99 9.81 14.17; Ga17 9.31 9.87 13.88; As125 6.39 8.12 18.23; H126 7.80 6.50 16.86; H127 6.18 6.62 18.43; H128 7.78 8.05 18.84", "the path's end": "As4 7.86 6.57 15.30; As6 7.70 8.89 16.11; Ga13 5.78 6.06 14.02; Ga14 9.63 6.14 13.67; Ga16 6.05 9.68 14.28; Ga17 9.01 10.05 13.92; As125 6.46 8.36 18.29; H126 8.10 5.78 16.56; H127 5.90 7.03 17.83; H128 7.71 7.69 18.84"}, "notes_on_the_results": {"doubts": ["In the adsorbed complex the molecule is bonded to Ga14, outside the named site. So a value that counts from or to that complex isn't this site's own.", "The path's start lies 0.54 eV above the adsorbed complex. No path up to it was converged, so a higher saddle may lie there. Or a much easier way may start from that complex."]}, "run_times": ["relaxations with the learned potential PET-MAD and D3(BJ) (124 atoms): 31 s on 8 vCPUs (AMD EPYC).", "search for the step's paths with the learned potential PET-MAD and D3(BJ) (128 atoms): 2,073 s on 16 vCPUs (AMD EPYC).", "r²SCAN+rVV10 relaxation in our DFT code, with the learned potential PET-MAD choosing the steps, 7 runs (124 to 128 atoms): 88 to 156 s each on 16 vCPUs (AMD EPYC, Intel Xeon).", "r²SCAN+rVV10 single point in our DFT code, with a search for lower electronic states, 10 runs (124 to 128 atoms): 214 to 475 s each on 16 vCPUs (AMD EPYC, Intel Xeon, Intel Xeon 6975P-C).", "r²SCAN+rVV10 relaxation of a molecule in our DFT code, with the learned potential PET-MAD choosing the steps (4 atoms): 14 s on 8 vCPUs (AMD EPYC).", "r²SCAN+rVV10 single point of a molecule in our DFT code, with a search for lower electronic states (4 atoms): 15 s on 8 vCPUs (AMD EPYC).", "r²SCAN+rVV10 search for saddles and their ends in our DFT code, with the learned potential PET-MAD choosing the steps (128 atoms): 1,909 s on 16 vCPUs (AMD EPYC).", "search for the lowest product with the learned potential PET-MAD and D3(BJ) (128 atoms): 403 s on 16 vCPUs (Intel Xeon).", "rev-vdW-DF2 single point in our DFT code, with a search for lower electronic states, 2 runs (124 to 128 atoms): 187 to 261 s each on 16 vCPUs (AMD EPYC).", "RPBE single point in our DFT code, with a search for lower electronic states, 2 runs (124 to 128 atoms): 142 to 339 s each on 16 vCPUs (AMD EPYC, AMD EPYC 9755).", "HSE06-D3(BJ) single point in our DFT code, with a search for lower electronic states (128 atoms): 44 s on one H100.", "ωB97M-V single point in our DFT code, with a search for lower electronic states (128 atoms): 128 s on one H100.", "rev-vdW-DF2 single point of a molecule in our DFT code, with a search for lower electronic states (4 atoms): 11 s on 8 vCPUs (AMD EPYC).", "RPBE single point of a molecule in our DFT code, with a search for lower electronic states (4 atoms): 7 s on 8 vCPUs (AMD EPYC).", "HSE06-D3(BJ) single point of a molecule in our DFT code, with a search for lower electronic states (4 atoms): 12 s on 8 vCPUs (AMD EPYC).", "a run of our DFT code that needed more memory, 2 runs (124 to 128 atoms): 432 to 1,076 s each on 16 vCPUs (AMD EPYC, Intel Xeon Platinum 8488C).", "HSE06-D3(BJ) single point in our DFT code, with a search for lower electronic states (124 atoms): 2,508 s on 32 vCPUs (Intel Xeon).", "rev-vdW-DF2 single points on 3 structures in our DFT code, with a search for lower electronic states (128 atoms): 1,087 s on 16 vCPUs (AMD EPYC).", "RPBE single points on 3 structures in our DFT code, with a search for lower electronic states (128 atoms): 673 s on 16 vCPUs (Intel Xeon).", "HSE06-D3(BJ) single points on 3 structures in our DFT code, with a search for lower electronic states (128 atoms): 5,190 s on 32 vCPUs (Intel Xeon).", "r²SCAN+rVV10 force constants by finite differences in our DFT code, 4 runs (124 to 128 atoms): 1,491 to 5,184 s each on 16 vCPUs (AMD EPYC, Intel Xeon).", "r²SCAN+rVV10 force constants by finite differences in our DFT code (4 atoms): 38 s on 8 vCPUs (AMD EPYC)."]}